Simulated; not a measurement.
{"formula": "C22H30N4O2", "space_group": "P-1", "property": "electric field gradients and quadrupole couplings", "method": {"name": "r²SCAN+rVV10", "program": "dft", "known_error": "In our tests on 74 crystals, 83 quadrupole couplings of various elements lay typically 10% from the measured ones, and within 25% four times in five, though small ones can be far off."}, "notes": ["The gradients are for atoms at rest. Vzz is the tensor's principal value of largest size. A coupling is the size of eQVzz/h, for the isotope's tabulated quadrupole moment Q (Stone, IAEA, INDC(NDS)-0833, 2021). A site's number counts its element's sites in the structure's order.", "Our tests had no ²H, and no ¹⁴N in a molecule. Where water or a CH₃, NH₃ or NH₄ group turns, a measured coupling is an average, and can be far smaller."], "caution": "Some of these results are doubtful; see the notes after them.", "structure": {"cell": {"a": 6.759, "b": 8.156, "c": 9.533, "alpha": 78.25, "beta": 68.61, "gamma": 82.96}, "sites": [["C", "2i", 0.0428, 0.1656, 0.0687], ["C", "2i", 0.0478, 0.4094, 0.1824], ["C", "2i", 0.0508, 0.456, 0.7478], ["C", "2i", 0.0623, 0.6931, 0.8632], ["C", "2i", 0.2116, 0.2004, 0.4773], ["C", "2i", 0.2522, 0.1588, 0.6276], ["C", "2i", 0.2708, 0.4148, 0.72], ["C", "2i", 0.2808, 0.6488, 0.8391], ["C", "2i", 0.3511, 0.864, 0.2532], ["C", "2i", 0.3819, 0.5139, 0.7686], ["C", "2i", 0.4016, 0.7556, 0.3877], ["H", "2i", 0.0407, 0.6181, 0.2861], ["H", "2i", 0.1036, 0.1439, 0.7246], ["H", "2i", 0.1192, 0.1045, 0.4683], ["H", "2i", 0.122, 0.3205, 0.4682], ["H", "2i", 0.2114, 0.1381, 0.0521], ["H", "2i", 0.216, 0.379, 0.1615], ["H", "2i", 0.1817, 0.8998, 0.2859], ["H", "2i", 0.2937, 0.8306, 0.9308], ["H", "2i", 0.3425, 0.0384, 0.6353], ["H", "2i", 0.3599, 0.2079, 0.3793], ["H", "2i", 0.3183, 0.639, 0.4267], ["H", "2i", 0.3466, 0.8203, 0.4862], ["H", "2i", 0.396, 0.7975, 0.1567], ["H", "2i", 0.4367, 0.9793, 0.2155], ["H", "2i", 0.4529, 0.5151, 0.2438], ["O", "2i", 0.3935, 0.7372, 0.8858], ["N", "2i", 0.0587, 0.9321, 0.9716], ["N", "2i", 0.3716, 0.2835, 0.6481]], "relaxed_in": "r²SCAN+rVV10", "starting_structure": "a measured one from the Crystallography Open Database"}, "values": {"sites": {"C1": {"Vzz_1e21_V_per_m2": 3.0, "asymmetry": 0.44}, "C2": {"Vzz_1e21_V_per_m2": 3.26, "asymmetry": 0.19}, "C3": {"Vzz_1e21_V_per_m2": 1.07, "asymmetry": 0.97}, "C4": {"Vzz_1e21_V_per_m2": 0.95, "asymmetry": 0.76}, "C5": {"Vzz_1e21_V_per_m2": 0.57, "asymmetry": 0.61}, "C6": {"Vzz_1e21_V_per_m2": 2.85, "asymmetry": 0.31}, "C7": {"Vzz_1e21_V_per_m2": -2.75, "asymmetry": 0.83}, "C8": {"Vzz_1e21_V_per_m2": -3.55, "asymmetry": 0.21}, "C9": {"Vzz_1e21_V_per_m2": 0.59, "asymmetry": 0.39}, "C10": {"Vzz_1e21_V_per_m2": 0.61, "asymmetry": 0.57}, "C11": {"Vzz_1e21_V_per_m2": 2.74, "asymmetry": 0.34}, "H1": {"Vzz_1e21_V_per_m2": 2.97, "asymmetry": 0.11, "isotope": "2H", "quadrupole_coupling_size_MHz": 0.205, "highest_NQR_line_MHz": 0.16}, "H2": {"Vzz_1e21_V_per_m2": 2.72, "asymmetry": 0.06, "isotope": "2H", "quadrupole_coupling_size_MHz": 0.188, "highest_NQR_line_MHz": 0.144}, "H3": {"Vzz_1e21_V_per_m2": 2.82, "asymmetry": 0.02, "isotope": "2H", "quadrupole_coupling_size_MHz": 0.195, "highest_NQR_line_MHz": 0.147}, "H4": {"Vzz_1e21_V_per_m2": 2.8, "asymmetry": 0.02, "isotope": "2H", "quadrupole_coupling_size_MHz": 0.193, "highest_NQR_line_MHz": 0.146}, "H5": {"Vzz_1e21_V_per_m2": 2.7, "asymmetry": 0.06, "isotope": "2H", "quadrupole_coupling_size_MHz": 0.186, "highest_NQR_line_MHz": 0.142}, "H6": {"Vzz_1e21_V_per_m2": 2.78, "asymmetry": 0.07, "isotope": "2H", "quadrupole_coupling_size_MHz": 0.192, "highest_NQR_line_MHz": 0.148}, "H7": {"Vzz_1e21_V_per_m2": 2.85, "asymmetry": 0.02, "isotope": "2H", "quadrupole_coupling_size_MHz": 0.197, "highest_NQR_line_MHz": 0.149}, "H8": {"Vzz_1e21_V_per_m2": 2.35, "asymmetry": 0.26, "isotope": "2H", "quadrupole_coupling_size_MHz": 0.162, "highest_NQR_line_MHz": 0.132}, "H9": {"Vzz_1e21_V_per_m2": 2.69, "asymmetry": 0.08, "isotope": "2H", "quadrupole_coupling_size_MHz": 0.186, "highest_NQR_line_MHz": 0.143}, "H10": {"Vzz_1e21_V_per_m2": 2.77, "asymmetry": 0.02, "isotope": "2H", "quadrupole_coupling_size_MHz": 0.192, "highest_NQR_line_MHz": 0.145}, "H11": {"Vzz_1e21_V_per_m2": 2.7, "asymmetry": 0.05, "isotope": "2H", "quadrupole_coupling_size_MHz": 0.186, "highest_NQR_line_MHz": 0.142}, "H12": {"Vzz_1e21_V_per_m2": 2.7, "asymmetry": 0.07, "isotope": "2H", "quadrupole_coupling_size_MHz": 0.187, "highest_NQR_line_MHz": 0.143}, "H13": {"Vzz_1e21_V_per_m2": 2.77, "asymmetry": 0.03, "isotope": "2H", "quadrupole_coupling_size_MHz": 0.191, "highest_NQR_line_MHz": 0.145}, "H14": {"Vzz_1e21_V_per_m2": 2.77, "asymmetry": 0.03, "isotope": "2H", "quadrupole_coupling_size_MHz": 0.191, "highest_NQR_line_MHz": 0.145}, "H15": {"Vzz_1e21_V_per_m2": 2.98, "asymmetry": 0.11, "isotope": "2H", "quadrupole_coupling_size_MHz": 0.206, "highest_NQR_line_MHz": 0.16}, "O": {"Vzz_1e21_V_per_m2": 13.6, "asymmetry": 0.5, "isotope": "17O", "quadrupole_coupling_size_MHz": 8.43, "highest_NQR_line_MHz": 2.42}, "N1": {"Vzz_1e21_V_per_m2": -7.62, "asymmetry": 0.71, "Vzz_axis": "along a", "isotope": "14N", "quadrupole_coupling_size_MHz": 3.77, "highest_NQR_line_MHz": 3.49}, "N2": {"Vzz_1e21_V_per_m2": -10.2, "asymmetry": 0.01, "Vzz_axis": "at 87° to its shortest bond (to C)", "isotope": "14N", "quadrupole_coupling_size_MHz": 5.05, "highest_NQR_line_MHz": 3.79}}}, "ground_state": {"method": "r²SCAN+rVV10", "program": "dft", "energy_above_hull_meV_per_atom": 157, "magnetic_order": "none"}, "notes_on_the_results": {"notes": ["By Löwdin's projections, N1's p orbital along the axis of Vzz holds 1.50 electrons, and the two across it 1.16 each on average; N2's p orbital along the axis of Vzz holds 1.62 electrons, and the two across it 1.16 each on average. These counts move charge from anions to cations, so they compare only between sites with like neighbours, and to about 0.03 electron. In our tests such counts followed large changes of a gradient, but not always those of about 10%.", "Where the asymmetry is near 1, Vzz's sign and axis say little.", "The remaining notes are on the crystal's structure and ground state.", "Its volume ends 6% smaller than in the measured structure from which it began. The calculation leaves out thermal and zero-point expansion.", "In our tests on crystals of molecules, so narrow a gap in r²SCAN+rVV10 was typically 25 to 40% narrower than HSE06's, which may itself be too narrow."]}, "run_times": {"this_property": ["r²SCAN+rVV10 single point with electric field gradients (58 atoms, 96 k-points): 22 s on 16 vCPUs (Intel Xeon).", "r²SCAN+rVV10 single point (58 atoms, 96 k-points): 55 s on 16 vCPUs (Intel Xeon).", "Together these used 21 vCPU-minutes."]}}